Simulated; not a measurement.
{"material": "amorphous C₄₃Si₃₆H₂₁ at 2.476 g/cm³", "nominal_atomic_percent": {"C": 43.0, "H": 21.0, "Si": 36.0}, "how_its_cells_were_made": "Learned potentials (NEPs) cooled 6 melts of about 114 atoms (starting temperature 3400 to 4000 K) at 8.5 to 120 K/ps, at the stated density. Of several coolings of each, the amorphous one of lowest energy was annealed by the learned potential PET-MAD. The amorphous ones were 6 from the NEP fitted to PBEsol. VASP, in r²SCAN+rVV10 without spin, then relaxed each glass's atoms at 0 K. Springs hindered gas molecules from forming while it was hot. The density is an input. So fast a quench leaves far more dangling bonds than a real film has, and the composition may really crystallise or unmix.", "cells": 6, "density": {"method": "It's an input.", "g_per_cm3": 2.48}, "pressure": {"method": "The static pressure at that density, in r²SCAN+rVV10 by our DFT code.", "known_error": "It was within 1.5 GPa of VASP's in 19 films. It depends on the quench, and isn't a prediction of a deposited film's stress.", "gpa": -3.7}, "thermal_conductivity": {"method": "Calculated by the harmonic theory of Allen and Feldman, in r²SCAN+rVV10 without spin, by our plane-wave PAW DFT code. That relaxed each cell's atoms again at its volume, to 0.003 eV/Å, and found its force constants by perturbation theory, at 500 eV and the k-point (¼, ¼, ¼). They were interpolated to 4×4×4 wavevectors, with the long-ranged forces of the Born charges. Those forces are left out in cells 1 and 2, where the filled and empty levels at that k-point, which may be a defect's, lie within 0.5 eV, and the levels there are smeared by 0.05 eV. A mode's diffusivity sums its couplings to the others by the heat flux, and we gave that sum's delta function a Gaussian's standard deviation of 1.8 to 1.9 meV, which is four spacings of the lower half of the modes. The modes have Bose–Einstein statistics, and the structure is frozen at every temperature. Anharmonicity, the long free paths of sound waves, any electrons' heat and a film's interfaces are left out.", "known_error": "It failed its check, and can read far too low. For 17 films of silicon nitride, silicon and carbon at room temperature, it gave a median 0.7 of the measured value, and 0.4 to 1.0 for eight in ten. It told them apart no better than one constant does. Hydrogenated silicon came out at a third of the measured value, and a bulk diamond-like carbon at under a tenth. Three carbon films read 0.8 to 1.5 at room temperature, and 0.4 to 0.9 at 100 K.", "numerical_tests": "In tests on ten networks' cells, more k-points moved the value at 300 K by 1% or less, and the Born charges' forces by up to 3%. Twice the atoms raised silicon's by 11%. VASP's force constants, with our own sum, agreed within about 1% in one cell.", "cautions": ["Some of these results are doubtful; see the notes after them."], "at_300_k_w_per_m_k": 1.14, "its_standard_error_over_the_cells": 0.02, "by_cell_at_300_k_w_per_m_k": {"1": 1.16, "2": 1.18, "3": 1.12, "4": 1.11, "5": 1.19, "6": 1.06}, "thermal_diffusivity_at_300_k_mm2_per_s": 0.569, "by_temperature_w_per_m_k": {"100 K": 0.458, "150 K": 0.72, "200 K": 0.908, "250 K": 1.04, "300 K": 1.14, "400 K": 1.26, "500 K": 1.33, "600 K": 1.37}, "notes_on_the_results": {"cautions": ["In cells 1, 2 and 5, halving or doubling the Gaussian changes the value at 300 K by 10 to 14%.", "In every cell, halving or doubling the Gaussian changes the value at 100 K by 19 to 29%."]}}, "minimum_thermal_conductivity": {"method": "Cahill and Pohl's formula, for comparison, with the speeds of sound from Voigt's averages of VASP's r²SCAN+rVV10 elastic constants. For those a learned potential proposed how the ions follow a strain.", "known_error": "For 17 films, the value at 300 K was a median 0.75 of the measured one, and 0.55 to 1.5 for eight in ten. It told them apart no better than one constant does.", "longitudinal_and_transverse_speeds_km_per_s": [9.84, 6.16], "at_300_k_w_per_m_k": 1.7, "at_high_temperature_w_per_m_k": 2.6}, "thermodynamics": {"method": "Our harmonic sums over the same r²SCAN+rVV10 modes of our DFT code, at constant volume.", "known_error": "They weren't checked against measurements. They leave out anharmonicity, expansion, the glass transition and the configurational entropy.", "heat_capacity_j_per_g_k": {"100 K": 0.167, "150 K": 0.341, "200 K": 0.514, "250 K": 0.671, "300 K": 0.806, "400 K": 1.01, "500 K": 1.15, "600 K": 1.24}, "vibrational_entropy_at_300_k_j_per_k_and_mole_of_atoms": 8.63, "zero_point_energy_mev_per_atom": 142.0}, "vibrations": {"method": "Our sums over the same harmonic r²SCAN+rVV10 modes and Allen–Feldman diffusivities of our DFT code, with the cells pooled. A participation ratio is 1 where all atoms share a mode's energy equally.", "known_error": "They weren't checked against measurements. In four cells of various glasses, VASP's wavenumbers agreed within about 5 cm⁻¹ (root mean square). So small a cell describes the lowest band poorly, and overstates a localised mode's participation ratio.", "columns": ["per cent of the modes", "their mean diffusivity in mm²/s", "per cent of the conductivity at 300 K", "their mean participation ratio at Γ", "per cent of the infrared intensity at Γ, by the Born charges of cells 3, 4, 5 and 6"], "by_wavenumber_per_cm": {"0 to 200": [4.9, 1.812, 30.1, 0.34, 0.4], "200 to 400": [22.9, 0.708, 47.9, 0.36, 2.4], "400 to 600": [17.9, 0.364, 15.0, 0.32, 8.6], "600 to 800": [21.6, 0.157, 5.0, 0.23, 50.5], "800 to 1000": [17.9, 0.109, 1.9, 0.14, 29.5], "1000 to 1200": [5.8, 0.022, 0.1, 0.04, 3.6], "1200 to 1400": [1.6, 0.003, 0.0, 0.02, 0.1], "1400 to 1600": [0.4, 0.001, 0.0, 0.02, 0.1], "2000 to 2200": [1.2, 0.005, 0.0, 0.01, 2.6], "2200 to 2400": [0.3, 0.001, 0.0, 0.01, 0.2], "2600 to 2800": [0.1, 0.0, 0.0, 0.01, 0.3], "2800 to 3000": [2.8, 0.001, 0.0, 0.01, 0.6], "3000 to 3200": [2.6, 0.002, 0.0, 0.01, 0.3]}}, "dielectric_response": {"method": "Perturbation theory in r²SCAN+rVV10 by our DFT code, on a shifted 2×2×2 mesh, with the ions' part from the harmonic modes at Γ. One soft mode can dominate that part in a cell, so these are medians over cells 3, 4, 5 and 6.", "known_error": "These weren't checked against measurements, and defect levels in a quenched cell's gap can inflate them. In 16 cells the electronic constant was a median 7% above that of a method in VASP, and the static one 11%.", "electronic_dielectric_constant": 6.49, "static_dielectric_constant": 9.59, "mean_born_charges_e": {"C": -2.07, "H": -0.13, "Si": 2.56}}, "run_times": ["r²SCAN+rVV10 relaxation, perturbation theory and Allen–Feldman sums in our DFT code, 2 runs (114 to 116 atoms): 512 to 554 s each on 16 vCPUs (AMD EPYC).", "r²SCAN+rVV10 relaxation, perturbation theory with a field and Allen–Feldman sums in our DFT code, 4 runs (114 atoms): 565 to 637 s each on 16 vCPUs (AMD EPYC)."]}